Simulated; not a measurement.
{"formula": "YPdCuGa2", "space_group": "I-4m2", "property": "electric field gradients and quadrupole couplings", "method": {"name": "r²SCAN", "program": "our DFT code", "known_error": "In our tests on 74 crystals, 83 quadrupole couplings of various elements lay typically 10% from the measured ones, and within 25% four times in five, though small ones can be far off."}, "notes": ["The gradients are for atoms at rest. Vzz is the tensor's principal value of largest size. A coupling is the size of eQVzz/h, for the isotope's tabulated quadrupole moment Q (Stone, IAEA, INDC(NDS)-0833, 2021).", "The gradient at Pd is what is left of large parts that cancel. In our repeats of gradients over 0.3 × 10²¹ V/m² that passed our other checks, our DFT code's and VASP's sizes differed by over a quarter at 3 of 36 sites of Pd and 12 of 55 of Pt."], "caution": "Some of these results are doubtful; see the notes after them.", "structure": {"cell": {"a": 4.155, "c": 10.234}, "sites": [["Y", "2a", 0, 0, 0], ["Pd", "2c", 0, 0.5, 0.25], ["Cu", "2d", 0, 0.5, 0.75], ["Ga", "4e", 0, 0, 0.3789]], "relaxed_in": "r²SCAN", "starting_structure": "a calculated one from the Alexandria database"}, "values": {"sites": {"Y": {"Vzz_1e21_V_per_m2": null}, "Pd": {"Vzz_1e21_V_per_m2": -1.38, "asymmetry": 0.0, "isotope": "105Pd", "quadrupole_coupling_size_MHz": 22.0, "highest_NQR_line_MHz": 6.61}, "Cu": {"Vzz_1e21_V_per_m2": 0.34, "asymmetry": 0.0, "Vzz_axis": "along c", "isotope": "63Cu", "quadrupole_coupling_size_MHz": 1.82, "highest_NQR_line_MHz": 0.909}, "Ga": {"Vzz_1e21_V_per_m2": -2.41, "asymmetry": 0.93, "isotope": "69Ga", "quadrupole_coupling_size_MHz": 9.97, "highest_NQR_line_MHz": 5.65}}}, "ground_state": {"method": "r²SCAN", "program": "our DFT code", "energy_above_hull_meV_per_atom": 52, "magnetic_order": "none"}, "notes_on_the_results": {"notes": ["In 10²¹ V/m², Vzz comes out as +0.11 (asymmetry 0.00) at Y. That isn't given as a value, since it changes much with the k-points.", "By Löwdin's projections, Cu's d orbitals hold 9.70 electrons, and dxy + dx²−y² − (dxz + dyz)/2 − dz² is +0.01, with z along the axis of Vzz. These counts move charge from anions to cations, so they compare only between sites with like neighbours, and to about 0.03 electron. A positive imbalance makes Vzz more positive, but uneven p orbitals, which aren't counted, often outweigh it.", "At Pd and Ga, a coarser mesh of k-points may change the gradient by up to a quarter, or by 0.04 × 10²¹ V/m² where it is small.", "Where the asymmetry is near 1, Vzz's sign and axis say little."]}, "run_times": {"this_property": ["Our DFT code, r²SCAN single point with electric field gradients, 2 runs (5 atoms): 25 s (2,025 k-points) and 47 s (4,608 k-points) on 4 vCPUs (AMD EPYC).", "Our DFT code, r²SCAN single point (5 atoms, 972 k-points): 22 s on 4 vCPUs (AMD EPYC).", "Together these used 6.3 vCPU-minutes."]}}